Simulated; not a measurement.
{"layers_of": "CH3", "formula": "CH3", "series": "Only the coverage changes.", "face": "MnP-type RhSi(011)", "about": "Part of a network of reactions for the thermal atomic layer deposition of RhSi on itself. The slab was cut from the crystal at rev-vdW-DF2's lattice (a = 5.570, b = 3.107, c = 6.393 Å), and is 7.0 Å thick, with its lowest 50% of atoms held and Si outermost. In rev-vdW-DF2 it had the lowest surface energy of 38 endings of 9 low-index faces that aren't polar, each in its smallest cell, at chemical potentials midway between those of the film's equilibria with its two neighbouring solids. In rev-vdW-DF2's tests of this slab with Cl, CO and an adatom, a finer k-mesh than the energies' moved an energy of adsorption by up to 0.02 eV (1.2%), and more held layers by 0.05 eV (3.8%), where the percentages are of those energies' mean size. The film is taken to be this form of the crystal, though it may grow in another, or be amorphous.", "method": "Plane-wave PAW DFT in our DFT code. rev-vdW-DF2 made the structures and vibrations, from starts that learned potentials proposed, and r²SCAN+rVV10, optB88-vdW and RPBE are single points on those structures. optB88-vdW is close kin to rev-vdW-DF2, so their agreement shows little. RPBE has no dispersion, so it binds large fragments too weakly, to the slab and to each other. A star marks what is adsorbed. Energies are electronic, with no zero-point energy unless they say so. PET-MAD ran with D3 dispersion. The slab is Rh48Si48, with its lowest 48 atoms held, in a cell of 1.58 nm² by 22.5 Å, with a dipole correction. Its k-mesh is 2×2 shifted for structures and 2×2 shifted for energies, which are extrapolated from a Gaussian smearing of 0.2 eV. Each energy had a search for lower electronic states. rev-vdW-DF2's also tested for a magnet, and the other methods have spin only where it found one. Each layer is the lowest that was found with every copy whole and touching the slab, and with no atom of the slab over about 1.8 Å from its site. It has to repeat with the cell, so an order that doesn't fit is missed. Copies may not come within bonding distance, of about 1.25 single bonds, except by metal, Si or B atoms, or as bare P. Nothing here tests a layer against breaking up, or against a compound of the film.", "known_errors": ["Against 9 binding energies of H, O and small molecules on Ru, Rh and Ir, derived from measurements, the mean absolute error was 0.33 eV (29% of the mean size) in rev-vdW-DF2, 0.49 (43%) in r²SCAN+rVV10, 0.33 (29%) in optB88-vdW and 0.29 (25%) in RPBE. In rev-vdW-DF2, all of them were too strong. RPBE's error is mostly that of NH₃ and two alkanes, which it binds too weakly or not at all. In rev-vdW-DF2, 7 differences between them of over 0.2 eV (0.61 on average) were 25% off, and 100% had the right sign. So rev-vdW-DF2 missed our pass mark (0.2 eV and 25%, with differences under 50% off and 85% right in sign). Trends between faces are barely tested. No measured case had a halogen, a precursor or a large ligand, or was on Mo or a compound.", "Against the 7 densest layers seen in vacuum on Ru and Rh, the mean absolute error was 0.10 of a layer (17% of the mean size) in rev-vdW-DF2, 0.14 (23%) in r²SCAN+rVV10, 0.10 (17%) in optB88-vdW and 0.08 (14%) in RPBE. Ours end where one more molecule binds by under 30 kT, partly at assumed temperatures, and Cl's and Br's were 56% and 31% too dense in rev-vdW-DF2, though slow sticking may limit the measured ones. Against 2 measured falls of binding with coverage on Ru, the mean absolute error was 0.18 eV (41% of the mean size) in rev-vdW-DF2, 0.15 (34%) in r²SCAN+rVV10, 0.18 (40%) in optB88-vdW and 0.07 (16%) in RPBE. So rev-vdW-DF2 met our pass mark (20% in the layers, and 0.2 eV and 50% in the falls). No measured case was of a large ligand, or on Mo or a compound.", "For 42 random fragments and faces, a search twice as long from another seed differed by 0.010 eV a copy on average over 216 counts (4% of their mean change with coverage), and 0.24 at worst, where no atom of the slab had moved by over 0.8 Å. Where one had, it was 0.037 eV a copy on average over 69 counts (11% of their mean change with coverage), and 0.23 at worst.", "In 54 random cases with no spin in the narrower cells, VASP's r²SCAN+rVV10 gave the changes in a copy's mean energy with coverage within 0.011 eV of this program's on average (2.4% of their mean size), and 0.05 eV at worst."], "search": "At each count the learned potential PET-MAD began 80 to 96 relaxations, of ordered and random arrangements and of changes to the lowest. Another learned potential also ranked the lowest, with short anneals. DFT relaxed up to 4 of each count, and a lower one may exist.", "reaction": "CH3(g) → CH3*", "how_to_read": "A further copy's energy is the mean for those added since the row before. Structures have z from the clean slab's highest atom, and leave out H. Distances between copies leave out H. Only the last listed copy vibrates, with everything else still, and it needn't be a typical one.", "clean_face_in_rev-vdW-DF2": {"sides_Å": [[13.22, 0.0], [-5.57, 11.98]], "repeats_of_its_smallest_cell": 4, "work_function_eV": 4.84}, "layers": [{"copies": 1, "per_nm²": 0.6, "in_rev-vdW-DF2": {"copies_by_their_bonds": {"C to 1 Si": 1}, "bonds_to_the_slab_Å": {"C–Si": "1.89"}, "mean_bader_charge_e": -0.64, "work_function_eV": 4.78, "largest_move_of_a_slab_atom_Å": 0.28, "the_last_copy's_wavenumbers_cm-1": "71 108 137 533 704 737 1208 1385 1391 2929 3010 3019", "structure_Å": "C -3.89 10.79 2.14"}}, {"copies": 4, "per_nm²": 2.5, "mean_of_all_copies_eV": {"rev-vdW-DF2": -2.63, "r²SCAN+rVV10": -2.57, "optB88-vdW": -2.63, "RPBE": -2.25}, "in_rev-vdW-DF2": {"copies_by_their_bonds": {"C to 1 Si": 4}, "bonds_to_the_slab_Å": {"C–Si": "1.89"}, "to_the_nearest_other_copy_Å": "5.54", "mean_bader_charge_e": -0.64, "work_function_eV": 4.64, "largest_move_of_a_slab_atom_Å": 0.26, "the_last_copy's_wavenumbers_cm-1": "65 104 129 531 705 733 1204 1385 1389 2929 3009 3019", "structure_Å": "C -3.90 10.79 2.13; C 5.50 4.80 2.13; C 1.60 11.50 2.13; C -2.22 5.51 2.13"}}, {"copies": 6, "per_nm²": 3.8, "mean_of_all_copies_eV": {"rev-vdW-DF2": -2.59, "r²SCAN+rVV10": -2.52, "optB88-vdW": -2.6, "RPBE": -2.19}, "in_rev-vdW-DF2": {"copies_by_their_bonds": {"C to 1 Si": 6}, "bonds_to_the_slab_Å": {"C–Si": "1.90"}, "to_the_nearest_other_copy_Å": "3.82 to 3.87", "mean_bader_charge_e": -0.64, "work_function_eV": 4.54, "largest_move_of_a_slab_atom_Å": 0.27, "the_last_copy's_wavenumbers_cm-1": "96 113 160 523 700 721 1199 1387 1396 2926 3007 3017"}}, {"copies": 8, "per_nm²": 5.1, "mean_of_all_copies_eV": {"rev-vdW-DF2": -2.57, "r²SCAN+rVV10": -2.49, "optB88-vdW": -2.59, "RPBE": -2.16}, "in_rev-vdW-DF2": {"copies_by_their_bonds": {"C to 1 Si": 8}, "bonds_to_the_slab_Å": {"C–Si": "1.90"}, "to_the_nearest_other_copy_Å": "3.75", "mean_bader_charge_e": -0.64, "work_function_eV": 4.46, "largest_move_of_a_slab_atom_Å": 0.26, "the_last_copy's_wavenumbers_cm-1": "81 121 150 524 700 721 1201 1388 1390 2926 3006 3020", "structure_Å": "C 10.18 1.81 2.13; C 1.63 11.52 2.13; C -2.19 5.53 2.13; C 2.49 2.50 2.13; C 6.31 8.50 2.13; C -3.89 10.83 2.13; C 0.79 7.81 2.13; C 5.50 4.84 2.13"}}, {"copies": 10, "per_nm²": 6.3, "mean_of_all_copies_eV": {"rev-vdW-DF2": -2.39, "r²SCAN+rVV10": -2.31, "optB88-vdW": -2.39, "RPBE": -1.9}, "in_rev-vdW-DF2": {"copies_by_their_bonds": {"C to 1 Si": 8, "C to 1 Rh": 2}, "bonds_to_the_slab_Å": {"C–Rh": "2.16", "C–Si": "1.90 to 1.91"}, "to_the_nearest_other_copy_Å": "3.11 to 3.67", "mean_bader_charge_e": -0.55, "work_function_eV": 4.41, "largest_move_of_a_slab_atom_Å": 0.28, "the_last_copy_is_bonded": "C to 1 Si", "the_last_copy's_wavenumbers_cm-1": "128 166 172 517 700 722 1201 1388 1391 2926 3003 3027"}}, {"copies": 12, "per_nm²": 7.6, "mean_of_all_copies_eV": {"rev-vdW-DF2": -2.26, "r²SCAN+rVV10": -2.18, "optB88-vdW": -2.25, "RPBE": -1.69}, "in_rev-vdW-DF2": {"copies_by_their_bonds": {"C to 1 Si": 8, "C to 1 Rh": 4}, "bonds_to_the_slab_Å": {"C–Rh": "2.16 to 2.17", "C–Si": "1.90 to 1.91"}, "to_the_nearest_other_copy_Å": "3.04 to 3.46", "mean_bader_charge_e": -0.49, "work_function_eV": 4.35, "largest_move_of_a_slab_atom_Å": 0.3, "the_last_copy_is_bonded": "C to 1 Rh", "the_last_copy's_wavenumbers_cm-1": "170 227 314 429 702 754 1162 1391 1410 2880 3005 3088"}}, {"per_nm²": 8.8, "mean_of_all_copies_eV": {"r²SCAN+rVV10": -2.04, "optB88-vdW": -2.1, "RPBE": -1.5}, "in_rev-vdW-DF2": {"copies_by_their_bonds": {"C to 1 Si": 8, "C to 1 Rh": 4, "C to 2 Rh; H to 1 Rh": 1, "C to 2 Rh": 1}, "bonds_to_the_slab_Å": {"C–Rh": "2.16 to 2.54", "C–Si": "1.91 to 1.92", "H–Rh": "1.99"}, "to_the_nearest_other_copy_Å": "3.04 to 3.43", "mean_bader_charge_e": -0.45, "work_function_eV": 4.28, "largest_move_of_a_slab_atom_Å": 0.33, "the_last_copy_is_bonded": "C to 1 Rh", "the_last_copy's_wavenumbers_cm-1": "198 274 306 426 707 744 1194 1363 1418 2746 3032 3102"}}, {"copies": 16, "per_nm²": 10.1, "mean_of_all_copies_eV": {"rev-vdW-DF2": -2.03, "r²SCAN+rVV10": -1.94, "optB88-vdW": -1.99, "RPBE": -1.36}, "in_rev-vdW-DF2": {"copies_by_their_bonds": {"C to 1 Si": 8, "C to 2 Rh; H to 1 Rh": 5, "C to 1 Rh": 2, "C to 2 Rh": 1}, "bonds_to_the_slab_Å": {"C–Rh": "2.16 to 2.54", "C–Si": "1.92", "H–Rh": "1.97 to 2.01"}, "to_the_nearest_other_copy_Å": "2.99 to 3.27", "mean_bader_charge_e": -0.43, "work_function_eV": 4.14, "largest_move_of_a_slab_atom_Å": 0.33, "the_last_copy_is_bonded": "C to 1 Si", "the_last_copy's_wavenumbers_cm-1": "232 242 304 500 725 734 1213 1408 1421 2967 3038 3060"}}, {"copies": 18, "per_nm²": 11.4, "mean_of_all_copies_eV": {"rev-vdW-DF2": -1.71, "r²SCAN+rVV10": -1.61, "optB88-vdW": -1.67, "RPBE": -1.01}, "in_rev-vdW-DF2": {"copies_by_their_bonds": {"C to 1 Si": 8, "C to 1 Rh": 8, "C to 1 Rh and 1 Si": 1, "C to 2 Rh; H to 1 Rh": 1}, "bonds_to_the_slab_Å": {"C–Rh": "2.11 to 2.54", "C–Si": "1.93 to 1.97", "H–Rh": "2.01"}, "to_the_nearest_other_copy_Å": "2.62 to 3.07", "mean_bader_charge_e": -0.41, "work_function_eV": 4.18, "largest_move_of_a_slab_atom_Å": 0.65, "the_last_copy_is_bonded": "C to 1 Si", "the_last_copy's_wavenumbers_cm-1": "288 354 416 480 762 785 1241 1425 1435 2971 3056 3094"}}, {"copies": 20, "per_nm²": 12.6, "mean_of_all_copies_eV": {"rev-vdW-DF2": -1.42, "r²SCAN+rVV10": -1.31, "optB88-vdW": -1.39, "RPBE": -0.71}, "in_rev-vdW-DF2": {"copies_by_their_bonds": {"C to 1 Si": 9, "C to 1 Rh": 4, "C to 2 Rh; H to 1 Rh": 4, "C to 1 Rh and 1 Si": 3}, "bonds_to_the_slab_Å": {"C–Rh": "2.09 to 2.52", "C–Si": "1.89 to 2.42", "H–Rh": "1.79 to 2.01"}, "to_the_nearest_other_copy_Å": "2.64 to 2.98", "mean_bader_charge_e": -0.44, "work_function_eV": 4.08, "largest_move_of_a_slab_atom_Å": 0.96, "the_last_copy_is_bonded": "C to 1 Si", "the_last_copy's_wavenumbers_cm-1": "328 343 439 470 722 763 1223 1432 1452 3007 3080 3081"}}], "denser_layers": "The search stopped once further copies bound over 3.5 eV more weakly than a lone one on PET-MAD. Beyond 16 in the cell further copies are unbound against CH3(g) in every method, so those rows are forced packings. A real layer may saturate well before that, or take up more by rebuilding the face further.", "lower_structures": ["In rev-vdW-DF2, with 20 in the cell, a start in which one of the slab's atoms left its site ended 8.28 eV a cell lower, so that layer is at best metastable."], "doubts": ["Some of these results are doubtful; see the notes after them."], "notes_on_the_results": {"doubts": ["With 20 in the cell, atoms of the slab move by up to 1.0 Å, which the listed structures don't show. So those energies include a lifting of atoms or a rebuilding of the face, which wasn't searched for itself. They can lie several eV a cell above the lowest, so no further copy's energy is listed between such a row and the next."]}, "run_times": ["a search for a fragment's layers with the learned potential PET-MAD (176 atoms): 6,219 s on 16 vCPUs (AMD EPYC).", "anneals by molecular dynamics, and relaxations with a learned potential, and not DFT, 10 runs (100 to 176 atoms): 70 to 113 s each on one shared H100.", "relaxations with a learned potential, and not DFT, 10 runs (100 to 176 atoms): 1 to 3 s each on one shared H100.", "rev-vdW-DF2 relaxation of a slab in our DFT code, 40 runs (96 to 176 atoms): 34 to 924 s each on 16 vCPUs (AMD EPYC).", "rev-vdW-DF2 single point on a slab in our DFT code, with a search for lower electronic states, 12 runs (96 to 176 atoms): 20 to 380 s each on 16 vCPUs (AMD EPYC).", "r²SCAN+rVV10 single point on a slab in our DFT code, with a search for lower electronic states, 11 runs (96 to 176 atoms): 98 to 237 s each on 16 vCPUs (AMD EPYC).", "optB88-vdW single point on a slab in our DFT code, with a search for lower electronic states, 11 runs (96 to 176 atoms): 34 to 62 s each on 16 vCPUs (AMD EPYC, Intel Xeon).", "RPBE single point on a slab in our DFT code, with a search for lower electronic states, 11 runs (96 to 176 atoms): 19 to 46 s each on 16 vCPUs (AMD EPYC).", "rev-vdW-DF2 force constants of an adsorbate by finite differences in our DFT code, 10 runs (100 to 176 atoms): 532 to 870 s each on 16 vCPUs (AMD EPYC)."]}